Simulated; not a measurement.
{"formula": "Cs2RbScBr6", "space_group": "Pmmn", "property": "effective masses", "method": {"name": "r²SCAN+rVV10 without spin–orbit coupling or phonons, as the bare bands' conductivity masses, averaged over each edge's carriers at 300 K", "program": "The DFT code and BoltzTraP2 26.3.1"}, "notes": ["A carrier's mass is the harmonic mean over directions.", "The distance to the next band is the least at one k-point, among the states within 0.1 eV of the edge.", "Coordinates of k are in the reciprocal axes of the conventional cell.", "The remaining notes are on the crystal's structure and ground state.", "The gap of a halide in r²SCAN+rVV10 is typically 25 to 35% too narrow, by our tests."], "caution": "Some of these results are doubtful; see the notes after them.", "values": {"electron_mass_mₑ": 4.6, "electron_masses_by_direction_mₑ": {"along a": 4.0, "along b": 4.5, "along c": 5.7}, "electron_density_of_states_mass_mₑ": 10, "effective_density_of_conduction_states_at_300_K_per_cm3": 8e+20, "conduction_bottom_at": "zone-boundary point k = (0.5, 0, 0.5)", "distance_to_the_next_conduction_band_eV": 0.0, "hole_mass_mₑ": 2.8, "hole_masses_by_direction_mₑ": {"along a": 1.3, "along c": 6.3, "along b": 6.9}, "hole_density_of_states_mass_mₑ": 6.5, "effective_density_of_valence_states_at_300_K_per_cm3": 4.1e+20, "valence_top_at": "Γ", "distance_to_the_next_valence_band_eV": 0.0}, "structure": {"origin_choice": 2, "cell": {"a": 7.83, "b": 11.563, "c": 8.797}, "sites": [["Cs", "4e", 0.25, 0.0215, 0.2035], ["Rb", "2a", 0.25, 0.25, 0.7043], ["Sc", "2b", 0.25, 0.75, 0.7894], ["Br", "4e", 0.25, 0.5217, 0.7907], ["Br", "4f", 0.5085, 0.25, 0.4179], ["Br", "4f", 0.5151, 0.25, 0.9926]], "relaxed_in": "r²SCAN+rVV10", "starting_structure": "a calculated one from the Alexandria database"}, "ground_state": {"method": "r²SCAN+rVV10", "program": "dft", "energy_above_hull_meV_per_atom": 34, "magnetic_order": "none"}, "notes_on_the_results": {"notes": ["The conduction band comes within 0.02 eV of its bottom at Γ too.", "Two bands meet at the conduction bottom, to within 5 meV."], "on_the_method": {"known_error": "We have no test on bands as narrow as its electrons', whose masses depend strongly on the functional, and whose real carriers often hop as small polarons, while in our tests the holes' masses of nine semiconductors were 13% off HSE06's."}}, "run_times": {"this_property": ["r²SCAN+rVV10 single point with band energies, 6 runs (20 atoms, 18 k-points): from 5 s (bands at 14 k-points) to 1.8 min (bands at 320 k-points) on 16 vCPUs, summing to 3.7 min.", "r²SCAN+rVV10 single point with band energies (20 atoms, 18 k-points, bands at 1 k-point): 25 s on 4 vCPUs (Intel Xeon).", "BoltzTraP2, band interpolation and Boltzmann transport (20 atoms, 16 bands, 378 irreducible k-points): 9 s on 4 vCPUs (AMD EPYC).", "Together these used 61 vCPU-minutes."]}}